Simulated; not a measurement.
{"formula": "Na3CrF6", "space_group": "P2_1/c", "property": "magnetic ordering temperature, exchange couplings and magnons", "method": {"name": "r²SCAN+U (U = 1 eV on Cr) fit to collinear orders' energies, with a classical Monte Carlo", "program": "The DFT code and UppASD 6.0.2", "known_error": "On oxides and fluorides with a U it was mostly too low, and came within a quarter of the measured ordering temperature for 7 of 9 in our first test but only 1 of 11 in a second, where it gave 0.1 to 2 times the measured one, and it was far too high for a ferromagnetic iodide."}, "notes": ["These values belong to the calculated collinear order, which may well not be the real one, and another order would have others.", "The couplings are from the energies of collinear orders, with the relaxed crystal held. 17 runs were made, in cells of up to 40 atoms. The k-meshes have 18 to 36 points.", "The Curie–Weiss temperature is much rougher than an ordering temperature, and can have the wrong sign where couplings compete.", "A coupling's neighbours are the number of such pairs that an atom of its first site has, on average.", "With the same couplings, quantum spins S would have mean-field and Curie–Weiss temperatures (S + 1)/S times as large as these classical ones.", "With a U the couplings and magnons may still be too strong. Classical spins order too low, which can hide that in the temperature.", "The remaining notes are on the crystal's structure and ground state.", "In our tests on five chlorides and bromides, the gap in r²SCAN with a U was up to 1.5 eV too narrow. We have tested no fluoride, whose gap may be several eV too narrow.", "r²SCAN+U can choose the wrong magnetic order, or give one to a crystal that really has none."], "caution": "The crystal's structure or ground state is in some doubt; see the notes after the results.", "values": {"curie_temperature_K": 0.56, "mean_field_temperature_K": 0.71, "curie_weiss_temperature_K": 0.71, "model_keeps_the_order": true, "magnon_bandwidth_meV": 0.16, "spin_wave_stiffness_meV_Å2": 0.64, "exchange_stiffness_pJ_per_m": 0.01, "mean_spins_with_what_they_induce_μB": {"Cr": 3.0}, "chief_couplings": [{"pair": "Cr–Cr", "distance_Å": 5.43, "neighbours": 2, "J_meV": 0.01}, {"pair": "Cr–Cr", "distance_Å": 5.54, "neighbours": 4, "J_meV": 0.01}, {"pair": "Cr–Cr", "distance_Å": 5.58, "neighbours": 4, "J_meV": 0.02}, {"pair": "Cr–Cr", "distance_Å": 5.7, "neighbours": 2, "J_meV": 0.01}, {"pair": "Cr–Cr", "distance_Å": 7.85, "neighbours": 2, "J_meV": 0.0}, {"pair": "Cr–Cr", "distance_Å": 7.87, "neighbours": 2, "J_meV": 0.0}]}, "structure": {"cell": {"a": 5.43, "b": 5.697, "c": 9.495, "beta": 124.27}, "sites": [["Na", "2a", 0, 0, 0], ["Na", "4e", 0.2246, 0.0621, 0.7445], ["Cr", "2d", 0.5, 0, 0.5], ["F", "4e", 0.16, 0.1783, 0.4466], ["F", "4e", 0.2591, 0.7216, 0.4272], ["F", "4e", 0.3934, 0.0562, 0.2731]], "relaxed_in": "r²SCAN+U (U = 1 eV on Cr)", "starting_structure": "a measured one from the Crystallography Open Database"}, "ground_state": {"method": "r²SCAN+U", "program": "dft", "energy_above_hull_meV_per_atom": 0, "magnetic_order": "ferromagnetic", "kind_of_order_is_decided_in_this_method": false}, "notes_on_the_results": {"notes": ["They are fitted to E = −Σ J e·e over pairs of unit vectors, so a positive J favours parallel spins. There are 6 couplings, out to 7.9 Å, which take in those of longer bonds. The fit misses the energies by 0.00 meV per spin, where those energies span 0.12 meV per spin.", "All of one atom's couplings add up to: Cr +0.18 meV.", "In the model this order is stable against every small turn, so no spiral, canting or other order lies lower.", "The magnons are from linear spin-wave theory without anisotropy. Their stiffness is the geometric mean of three principal values that run from 0.55 to 0.71 meV Å².", "The remaining notes are on the crystal's structure and ground state.", "The magnetic order is undecided, since the lowest states are too close to rank with confidence.", "The gap depends on the order: in r²SCAN+U and on the same k-points, another state, with opposed spins and no net moment, has a gap that is 0.07 eV wider."]}, "run_times": {"this_property": ["r²SCAN+U single point, 16 runs (spin-polarised): from 10 s (20 atoms, 36 k-points) to 38 s (40 atoms, 3×3×3 k-mesh) on 16 vCPUs (AMD EPYC), summing to 4.2 min.", "r²SCAN+U single point (20 atoms, 36 k-points, spin-polarised): 16 s on 4 vCPUs (AMD EPYC).", "UppASD, classical Heisenberg Monte Carlo temperature scan with the model's ground state and spin waves (2 spins and 16 couplings per cell, supercells of some thousands of spins): 20 s on 16 vCPUs (AMD EPYC).", "Together these used 73 vCPU-minutes."]}}